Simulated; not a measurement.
{"film": "amorphous SnO₂", "gas": "Ar", "method": "Plane-wave PAW DFT in VASP 6.6.1, at Γ, in fixed periodic cells with one neutral molecule or atom of the gas. The learned potential PET-MAD-S 1.6, with D3, proposed the sites and paths, and chose the optimiser's steps. Any structure here was then relaxed on r²SCAN+rVV10's own forces, with a cutoff of 400 eV and VASP's standard PAW datasets for most non-metals. Those settings also gave the vibrations, and leave multiple bonds such as N₂'s about 1% too long. Energies are single points at those structures, with more accurate datasets and a cutoff of 600 eV, in r²SCAN+rVV10, rev-vdW-DF2, PBE0-D3(BJ) and r²SCAN. The last lacks long-range dispersion, and any of them may prefer another site or path than the first's. Spin is assumed to be absent. Energies have no zero-point or thermal term, unless they say so.", "cells": "The film is modelled by 6 periodic cells, with no surface, which were chosen from 8 for a low energy and a wide gap. First the learned potential PET-MAD-S 1.6 quenched them from the melt at a median of about 60 K/ps, with springs to keep hot anions from pairing. r²SCAN, in an earlier build of our DFT code, then aged each by keeping whichever of over 100 local disturbances lowered it, and r²SCAN+rVV10 relaxed it to zero stress. This case tried 5 of them, with their atoms relaxed again in VASP.", "check_against_measurements": "This case has no verdict of its own. r²SCAN+rVV10's medians, with zero-point energy, were compared with measurements by marks that were set beforehand. For He, Ne, H₂, O₂, Ar and N₂ in plain, melt-quenched amorphous SiO₂ they're 0.07 eV from silica glass's heats of solution on average, and five bind too strongly. That passes the mark of 0.1 eV, but is 64% of their mean size, so it shows little more than that they're small. SiO₂ of ordinary density that was built by bond switching does the same.", "known_errors": "These are in r²SCAN+rVV10, with percentages of the values' mean size. A case's cells scatter by 0.12 eV (33%) on average, as a standard deviation, so a median of five is itself rough. In cells of 22 films, nearly all of light elements, eight k-points, relaxing at the final settings, or single points in a second code (our DFT code) each moved the value by at most 0.006 eV (under 2%) on average, as did eight copies of the cell with one molecule, in the learned potential. A harder search from another seed found a site more than 0.05 eV lower in 1 of 30 cells, by 0.38 eV (57% of that one).", "film_alone": {"atoms_in_a_cell": {"O": 70, "Sn": 35}, "density_g_per_cm3": 6.69, "median_gap_at_Γ_eV": {"r²SCAN+rVV10": 1.2, "rev-vdW-DF2": 0.68, "PBE0-D3(BJ)": 2.98, "r²SCAN": 1.22}}, "definitions": "A cell's energy of solution is that of moving one molecule or atom from the vacuum to the lowest site found in that cell, and is negative where it binds. The gas has to stay whole, with no new covalent bond, though it may bind to a metal's ion, and H₂O, NH₃, HF and H₂ to any cation. The potential relaxed it from dozens of starts in each cell, and r²SCAN+rVV10 from the lowest few of those. A real film also has rare sites that cells so small lack, which could hold the first of a gas more tightly. The gas's vibrations are harmonic, with the film held. One whose force constant is negative or under 0.05 eV/Å² is listed as soft, and is raised to that wherever it's used. The film's strain energy is that of its atoms as they stand, with the gas taken away, minus the relaxed film's. Two of the film's atoms count as bonded up to 0.33 Å beyond their covalent radii's sum, but not a metal to a metal, Si or Ge, nor two cations that only share an edge. A bond is listed as broken or made only if their distance also changes by more than 0.5 Å.", "cells_with_a_value": 5, "median_energy_of_solution_eV": {"r²SCAN+rVV10": 1.86, "rev-vdW-DF2": 2.17, "PBE0-D3(BJ)": 1.7, "r²SCAN": 2.18}, "methods_with_dispersion_agree": {"on_the_sign": true, "spread_eV": 0.47, "as_a_percent_of_r²SCAN+rVV10's": 25}, "r²SCAN+rVV10's_median_with_the_gas's_zero-point_energy_eV": 1.89, "by_cell": {"cell 1": {"energy_above_the_free_gas_eV": {"r²SCAN+rVV10": 1.86, "rev-vdW-DF2": 2.23, "PBE0-D3(BJ)": 1.78, "r²SCAN": 2.18}, "r²SCAN+rVV10": {"zero-point_energy_above_the_free_gas's_eV": 0.04, "gas's_wavenumbers_per_cm": [140, 170, 310], "nearest_contacts_Å": "Ar···O 2.47, Ar···O 2.61, Ar···Sn 2.65, Ar···O 2.71, Ar···Sn 2.75, Ar···O 2.81", "gas's_Bader_charge": -0.01, "from_its_centre_to_the_untouched_film's_nearest_atom_Å": 1.42, "film's_largest_move_Å": "O 1.09", "film's_strain_energy_eV": 0.63, "part_of_that_which_stays_once_the_film_is_relaxed_without_the_gas_eV": 0.04, "film's_bonds_changed": {"made": {"Sn–O": 1}}, "film's_atoms_within_4_Å_of_that_centre": "O -1.72 1.59 -0.77; O 1.40 -1.35 -1.74; Sn 1.94 -1.79 0.21; O -0.70 0.55 2.56; Sn -2.67 -0.20 -0.62; O 0.71 -1.97 1.87; O 0.88 2.49 0.99; O 2.90 -0.04 0.08; O -2.26 -2.14 -0.13; O 0.40 -3.20 -0.34; Sn -0.41 3.27 -0.32; O -3.13 0.34 1.32; O 2.09 1.01 2.58; Sn 2.91 1.79 0.82; Sn -0.91 -3.29 1.17; Sn 0.49 2.17 3.02; Sn -0.19 -1.29 3.57; O -1.81 -2.13 2.62; O 1.09 3.28 -1.70; Sn 0.40 -3.02 -2.43; O -1.31 0.76 -3.68"}}, "cell 2": {"energy_above_the_free_gas_eV": {"r²SCAN+rVV10": 2.14, "rev-vdW-DF2": 2.3, "PBE0-D3(BJ)": 2.2, "r²SCAN": 2.49}, "r²SCAN+rVV10": {"zero-point_energy_above_the_free_gas's_eV": 0.04, "gas's_wavenumbers_per_cm": [160, 220, 260], "nearest_contacts_Å": "Ar···O 2.56, Ar···O 2.67, Ar···O 2.73, Ar···O 2.75, Ar···O 2.78, Ar···O 2.85", "gas's_Bader_charge": -0.04, "from_its_centre_to_the_untouched_film's_nearest_atom_Å": 1.93, "film's_largest_move_Å": "O 0.72", "film's_strain_energy_eV": 0.84, "film's_bonds_changed": "none", "film's_atoms_within_4_Å_of_that_centre": "O 1.41 -1.12 -1.81; O -2.08 1.46 0.81; O 1.07 -2.05 1.44; O 1.72 0.65 2.04; O 0.29 2.00 -1.90; O -2.20 -1.72 0.54; O -2.02 -0.06 -2.03; O 0.34 2.64 1.17; O -1.15 -0.25 2.70; Sn -3.03 0.11 -0.23; Sn -0.85 -2.14 2.01; Sn -1.14 2.92 -0.16; Sn 2.09 0.71 -2.27; Sn 2.09 -2.39 -0.50; Sn 0.15 1.43 2.92; O 2.83 1.55 -0.60; O 0.18 -3.52 -0.51; Sn 2.62 -1.07 2.41; O 3.49 -1.19 0.57; Sn -1.27 1.59 -3.19; Sn 2.45 3.01 0.79"}}, "cell 3": {"energy_above_the_free_gas_eV": {"r²SCAN+rVV10": 1.02, "rev-vdW-DF2": 1.17, "PBE0-D3(BJ)": 1.14, "r²SCAN": 1.36}, "r²SCAN+rVV10": {"zero-point_energy_above_the_free_gas's_eV": 0.03, "gas's_wavenumbers_per_cm": [130, 160, 240], "nearest_contacts_Å": "Ar···O 2.60, Ar···O 2.63, Ar···O 2.76, Ar···O 2.81, Ar···O 2.86, Ar···O 2.90", "gas's_Bader_charge": -0.02, "from_its_centre_to_the_untouched_film's_nearest_atom_Å": 2.3, "film's_largest_move_Å": "O 0.38", "film's_strain_energy_eV": 0.38, "film's_bonds_changed": "none", "film's_atoms_within_4_Å_of_that_centre": "O -1.75 0.17 -1.91; O 1.78 -1.89 -0.44; O 2.07 -0.49 1.76; O 1.60 2.30 0.16; O -0.72 0.80 2.65; O -1.18 -1.78 1.96; Sn -1.26 2.18 -1.67; O -1.10 2.89 0.18; Sn -2.41 -0.32 2.08; Sn -1.28 -1.86 -2.34; O 0.70 2.23 -2.27; Sn 3.06 1.15 0.87; O 3.02 0.94 -1.29; O -1.24 -3.12 -0.69; O 0.68 -2.15 -2.71; O -3.54 -0.46 0.08; Sn 1.10 0.25 3.40; Sn 2.49 -2.49 1.28; O 2.27 1.86 2.66; O -3.13 1.58 1.91"}}, "cell 4": {"energy_above_the_free_gas_eV": {"r²SCAN+rVV10": 1.86, "rev-vdW-DF2": 2.17, "PBE0-D3(BJ)": 1.7, "r²SCAN": 2.18}, "r²SCAN+rVV10": {"zero-point_energy_above_the_free_gas's_eV": 0.03, "gas's_wavenumbers_per_cm": [100, 140, 250], "nearest_contacts_Å": "Ar···O 2.70, Ar···O 2.71, Ar···O 2.71, Ar···O 2.90, Ar···O 2.91, Ar···Sn 2.99", "gas's_Bader_charge": -0.02, "from_its_centre_to_the_untouched_film's_nearest_atom_Å": 2.06, "film's_largest_move_Å": "O 1.41", "film's_strain_energy_eV": 1.3, "part_of_that_which_stays_once_the_film_is_relaxed_without_the_gas_eV": 0.72, "film's_bonds_changed": {"broken": {"Sn–O": 9}, "made": {"Sn–O": 6}}, "film's_atoms_within_4_Å_of_that_centre": "O 1.33 -1.60 1.72; O 0.39 0.90 2.52; O -0.39 0.21 -2.68; O 2.65 1.06 0.51; O -2.81 0.64 -0.38; Sn -0.94 -1.74 -2.24; O -1.29 2.63 -0.90; Sn -2.01 2.15 0.91; O -1.98 -2.26 -0.70; O 0.72 -2.61 -1.59; Sn 2.21 0.15 2.30; O 1.28 2.34 -1.93; Sn -2.12 1.21 -2.24; O -2.40 0.94 2.45; O -1.83 -2.51 1.88; O 3.26 -1.40 -0.99; Sn 2.58 -2.61 0.48; Sn 1.35 1.15 -3.43; Sn -0.02 -2.92 2.53; Sn 2.69 2.79 -0.60; Sn -3.69 -1.35 -0.45"}}, "cell 5": {"energy_above_the_free_gas_eV": {"r²SCAN+rVV10": 0.08, "rev-vdW-DF2": 0.25, "PBE0-D3(BJ)": 0.12, "r²SCAN": 0.39}, "r²SCAN+rVV10": {"zero-point_energy_above_the_free_gas's_eV": 0.02, "gas's_wavenumbers_per_cm": [60, 110, 190], "nearest_contacts_Å": "Ar···O 2.81, Ar···O 2.83, Ar···O 2.87, Ar···O 2.92, Ar···O 3.22, Ar···O 3.25", "gas's_Bader_charge": -0.01, "from_its_centre_to_the_untouched_film's_nearest_atom_Å": 2.71, "film's_largest_move_Å": "O 0.12", "film's_strain_energy_eV": 0.08, "film's_bonds_changed": "none", "film's_atoms_within_4_Å_of_that_centre": "O -0.48 2.56 1.06; O 1.78 -1.28 -1.79; O -1.71 0.35 2.27; O -1.58 -1.41 -2.00; O -0.07 -3.10 -0.90; O 2.55 -1.50 1.35; O 1.49 1.53 2.55; O 2.88 1.74 0.39; O 1.76 1.93 -2.23; Sn 1.45 2.98 1.06; Sn 0.18 -2.26 -2.74; Sn -2.13 -2.83 -0.54; Sn -0.38 1.49 3.24; O -1.86 -2.73 1.45; Sn -1.49 -1.51 3.08; Sn 2.91 -2.37 -0.48; O -0.74 1.79 -3.33; O 0.32 -2.70 2.83; Sn 2.35 0.16 -3.18; O -3.47 0.57 -1.90"}}}, "run_times": ["r²SCAN+rVV10 relaxation and vibrations of the free gas, in VASP (1 atoms): 98 s on 16 vCPUs (Intel Xeon).", "single points in r²SCAN+rVV10, then rev-vdW-DF2, then r²SCAN, then PBE0-D3(BJ), in VASP, 16 runs (1 to 106 atoms): 177 to 10,573 s each on 16 vCPUs (AMD EPYC, Intel Xeon).", "r²SCAN+rVV10 relaxation of the film alone, in VASP, 14 runs (105 atoms): 371 to 2,936 s each on 16 vCPUs (AMD EPYC, Intel Xeon).", "the search for sites and paths with the learned potential PET-MAD-S 1.6, 5 runs (106 atoms): 2,177 to 10,602 s each on 16 vCPUs (AMD EPYC, Intel Xeon).", "r²SCAN+rVV10 relaxation of the gas at a site, in VASP, 11 runs (106 atoms): 362 to 1,234 s each on 16 vCPUs (AMD EPYC, Intel Xeon).", "r²SCAN+rVV10 search for the saddle at a top, in VASP, 27 runs (106 atoms): 771 to 4,813 s each on 16 vCPUs (AMD EPYC, Intel Xeon).", "r²SCAN+rVV10 relaxations from both sides of the highest top, in VASP, 6 runs (106 atoms): 1,239 to 8,807 s each on 16 vCPUs (AMD EPYC, Intel Xeon).", "single points in r²SCAN+rVV10, in VASP, 10 runs (105 atoms): 590 to 1,379 s each on 16 vCPUs (AMD EPYC, Intel Xeon).", "r²SCAN+rVV10 vibrations of the gas in the held film, in VASP, 10 runs (106 atoms): 873 to 1,403 s each on 16 vCPUs (AMD EPYC, Intel Xeon)."]}